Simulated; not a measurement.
{"formula": "Sm2Cu(SO4)2(TeO3)2", "space_group": "P-1", "property": "altermagnetism and spin splitting", "method": {"name": "r²SCAN+U (U = 3 eV on Cu)", "program": "our DFT code", "known_error": "Its classing of a given order agreed with a second analysis for all 137 antiferromagnets in our tests, so it is as sure as the calculated order and structure."}, "notes": ["These values belong to the calculated collinear order, which may well not be the real one, and another order would have others.", "The class leaves out the moments of the 4f electrons that are held in the core, and so holds only while those have no order of their own.", "The values leave out spin–orbit coupling.", "The remaining notes are on the crystal's structure and ground state.", "Sm is calculated as trivalent, with its 4f electrons held in the core, so their moment and levels are left out. Its PAW file is pslibrary's, regenerated with an added f projector that was set by agreement with VASP.", "Sm's empty 4f level may really lie below the conduction band, and narrow the gap.", "VASP's runs for spin–orbit coupling didn't start from the ground state's filling of the orbitals, and with a U they may have ended in others.", "In our tests on ten oxides and oxychlorides of divalent Cu, the gap in r²SCAN with a U missed measured ones by 0.4 eV on average, and was from 1.0 too narrow to 0.4 too wide.", "The ground state's values with spin–orbit coupling are our DFT code's without it, plus the changes that VASP finds in r²SCAN+U, since our DFT code can't add it with our PAW files that hold 4f electrons in the core.", "r²SCAN+U can choose the wrong magnetic order, or give one to a crystal that really has none."], "values": {"is_altermagnet_without_4f_moments": false, "largest_spin_moment_within_a_sphere_without_4f_moments_μB": 0.72}, "structure": {"cell": {"a": 5.213, "b": 7.943, "c": 8.237, "alpha": 62.33, "beta": 74.12, "gamma": 85.5}, "sites": [["Sm", "2i", 0.0685, 0.2494, 0.5197], ["Cu", "1a", 0, 0, 0], ["Te", "2i", 0.4909, 0.7311, 0.1499], ["S", "2i", 0.2531, 0.7456, 0.754], ["O", "2i", 0.1355, 0.7476, 0.9354], ["O", "2i", 0.1456, 0.5839, 0.745], ["O", "2i", 0.1786, 0.9183, 0.5953], ["O", "2i", 0.2534, 0.9277, 0.1533], ["O", "2i", 0.2602, 0.5623, 0.3849], ["O", "2i", 0.272, 0.1856, 0.7617], ["O", "2i", 0.4542, 0.2602, 0.2809]], "relaxed_in": "r²SCAN+U (U = 3 eV on Cu)", "starting_structure": "a measured one from the Crystallography Open Database"}, "ground_state": {"method": "r²SCAN+U", "program": "our DFT code", "energy_above_hull_meV_per_atom": 0, "magnetic_order_without_4f_moments": "antiferromagnetic"}, "notes_on_the_results": {"notes": ["In the calculated order, spins are opposed in all of the Cu–Cu pairs at 5.21 Å. The real crystal's pattern can be another.", "It isn't an altermagnet, since a translation takes one spin's atoms to the other's, which makes the two spins' bands the same at every k-point. None of the orders that were searched is one."]}}